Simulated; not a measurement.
{"formula": "YMn2O5", "space_group": "Pbam", "property": "surface energy and band edges", "of": {"face": "(1 1 0)", "terminations": ["half a plane of O, with Mn at 0.27 Å, 2 O at 0.51 Å and Y at 0.66 Å beneath it as cut", "half a plane of O, with Mn at 0.69 Å beneath it as cut"]}, "method": {"name": "r²SCAN+U (U = 1.7 eV on Mn) on a slab", "program": "dft"}, "notes": ["The cut leaves half of one plane on each side, and a face that ends in a whole plane can have very different values.", "The cut breaks 12.6 Y–O (2.32 to 2.47 Å) and 7.9 Mn–O (1.91 to 2.03 Å) bonds per nm², for the two new faces together.", "The slab's two sides differ, so its energy and stress are their means, and any pair of numbers is in the order of the terminations.", "With a U, the d or f electrons at a face may have several states, and no other was sought.", "The slab is bare and stoichiometric. A learned potential (PET-OMat) chose its cut.", "The remaining notes are on the crystal's structure and ground state.", "In our tests on oxides, the gap in r²SCAN with a U missed measured ones by 0.5 eV on average, and was about as often too wide as too narrow.", "r²SCAN+U can choose the wrong magnetic order, or give one to a crystal that really has none."], "caution": "Some of these results are doubtful; see the notes after them.", "structure": {"cell": {"a": 7.266, "b": 8.49, "c": 5.686}, "sites": [["Y", "4g", 0.1379, 0.3288, 0], ["Mn", "4e", 0, 0, 0.2548], ["Mn", "4h", 0.0873, 0.6507, 0.5], ["O", "4f", 0, 0.5, 0.2713], ["O", "4g", 0.1624, 0.056, 0], ["O", "4h", 0.1512, 0.0675, 0.5], ["O", "8i", 0.1053, 0.794, 0.2428]], "relaxed_in": "r²SCAN+U (U = 1.7 eV on Mn)", "starting_structure": "a calculated one from the Materials Project", "slab": {"atoms": 192, "thickness_A": 16.6, "surface_cell": {"a": 5.69, "b": 22.35, "gamma": 90.0}}}, "values": {"mean_surface_energy_J_per_m2": null, "ionisation_energy_eV": null, "electron_affinity_eV": null}, "ground_state": {"method": "r²SCAN+U", "program": "dft", "energy_above_hull_meV_per_atom": 0, "magnetic_order": "antiferromagnetic"}, "notes_on_the_results": {"notes": ["As cut, the slab has an electric field inside, from a polar cut or from charge that passes between its sides, and it wasn't relaxed. Another termination of this face needn't have one. Such a field tilts a slab's levels, and makes its energy depend on its thickness. So its figures are unreliable, and none is given as a value."], "on_the_method": {"known_error": "None applies, since it gives no value."}}, "run_times": {"this_property": ["The learned potential PET-OMat, first guess at the structure, which DFT may not use (64 atoms): 12 s on 4 vCPUs (AMD EPYC).", "The learned potential PET-OMat, screening and relaxations of candidate slabs, 5 runs: from 38 s (at most 96 atoms) to 12 min (at most 200 atoms, 8 faces) on 16 vCPUs, summing to 19 min.", "r²SCAN+U relaxation in a fixed cell, 13 runs (spin-polarised): from 77 s (64 atoms, 9 k-points, cell with vacuum, 6 steps) to 18 min (128 atoms, 16 k-points, cell with vacuum, 7 steps) on 16 vCPUs, summing to 1.7 h.", "r²SCAN+U single point, 24 runs (spin-polarised): from 22 s (64 atoms, 20 k-points) to 16 min (192 atoms, 10 k-points, cell with vacuum) on 16 vCPUs, summing to 2.2 h.", "r²SCAN+U single point, 5 runs (spin-polarised, cell with vacuum): from 24 min (128 atoms, 80 k-points) to 36 min (192 atoms, 30 k-points) on 32 vCPUs (Intel Xeon), summing to 2.5 h.", "r²SCAN+U single point with band energies, 5 runs (spin-polarised): from 34 s (64 atoms, 12 k-points, bands at 1 k-point) to 50 min (192 atoms, 10 k-points, bands at 14 k-points, cell with vacuum) on 16 vCPUs, summing to 1.9 h.", "HSE06 single point with band energies (64 atoms, 8 k-points, bands at 3 k-points, spin-polarised): 2.4 min on 32 vCPUs (AMD EPYC).", "HSE06 single point, 3 runs (128 atoms, 3 k-points, spin-polarised, cell with vacuum): 2.0 to 3.8 h each on 32 vCPUs, summing to 7.9 h.", "HSE06 single point, unfinished (64 atoms, 9 k-points, spin-polarised, cell with vacuum): 20 h on 16 vCPUs (AMD EPYC).", "Together these used 752 vCPU-hours.", "These runs were for 7 cuts of its faces together."]}}